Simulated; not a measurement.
{"fragment": "Mo(CH2CHCHCH2)3", "formula": "MoC12H18", "covered_by": "NH*, 16 in the cell, or 9.1 a nm²", "face": "Mo(110)", "about": "Part of a network of reactions for the thermal atomic layer deposition of Mo on itself. The slab was cut from the crystal at rev-vdW-DF2's lattice (a = 3.149 Å), and is 6.7 Å thick, with its lowest 50% of atoms held. In rev-vdW-DF2's tests of this slab with Cl, CO and an adatom, a finer k-mesh than the energies' moved an energy of adsorption by up to 0.03 eV (1.5%), a wider cell (where the site was the same) by 0.02 eV (0.8%), and more held layers by 0.02 eV (0.9%), where the percentages are of those energies' mean size. ", "method": "Plane-wave PAW DFT in our DFT code. rev-vdW-DF2 made the structures and vibrations, from starts that learned potentials proposed, and r²SCAN+rVV10, optB88-vdW and RPBE are single points on those structures. optB88-vdW is close kin to rev-vdW-DF2, so their agreement shows little. RPBE has no dispersion, so it binds large fragments too weakly, to the slab and to each other. A star marks what is adsorbed. Energies are electronic, with no zero-point energy unless they say so. PET-MAD ran with D3 dispersion. The slab is Mo100, with its lowest 50 atoms held, in a cell of 1.75 nm² by 27.5 Å, with a dipole correction. Its k-mesh is 2×2 shifted for structures and 3×3 for energies, which are extrapolated from a Gaussian smearing of 0.2 eV. Each energy had a search for lower electronic states. rev-vdW-DF2's also tested for a magnet, and the other methods have spin only where it found one. In a bond or a structure the slab's atoms are marked (s) and the layer's (l), and z is from the slab's highest atom under the layer alone. Atoms count as bonded within 1.22 times the sum of their covalent radii plus 0.1 Å, and hollows of different stacking aren't told apart. Wavenumbers are with the slab held still, so by the reduced mass the stretch of a bond to one of its atoms is too low, by up to about half where that atom is much the lighter. The layer is held still too, so the stretch of a heavy atom's bond to one of its light atoms can be several times too low. The layer's copies are spectators, and whatever the equation names is added to them. Every structure has that same count, which stay whole on the slab but are arranged anew, and its energy is taken against the layer alone, as its own search arranged it, which needn't be the lowest way. What is added can squeeze the spectators into the rest of a small cell, which can cost more than on a wide face at this coverage. Only a metal atom that is added, bare or in a complex, may bond to spectators, and not if one of its ligands is their like. Any other bond to one counts as another species, and so as another step. Whether such a layer would form, or last at a process's temperature, isn't tested here.", "the_layer_alone_in_rev-vdW-DF2": {"copies_by_their_bonds": {"N to 3 Mo": 11, "N to 4 Mo": 5}}, "known_errors": ["Against 9 binding energies of H, O and small molecules on Ru, Rh and Ir, derived from measurements, the mean absolute error was 0.33 eV (29% of the mean size) in rev-vdW-DF2, 0.49 (43%) in r²SCAN+rVV10, 0.33 (29%) in optB88-vdW and 0.29 (25%) in RPBE. In rev-vdW-DF2, all of them were too strong. RPBE's error is mostly that of NH₃ and two alkanes, which it binds too weakly or not at all. In rev-vdW-DF2, 7 differences between them of over 0.2 eV (0.61 on average) were 25% off, and 100% had the right sign. So rev-vdW-DF2 missed our pass mark (0.2 eV and 25%, with differences under 50% off and 85% right in sign). Trends between faces are barely tested. No measured case had a halogen, a precursor or a large ligand, or was on Mo or a compound.", "In all 26 whole reactions that were checked against tabulated enthalpies (of metal halides, carbonyls and RuO₄), all four methods put the way from the gaseous precursor to the film too far uphill, by a mean 1.6 to 1.9 eV a molecule (47% to 57% of the mean size). Their spread doesn't show this error, and how it's shared among the steps is unknown.", "That check is of clean faces. Among spectators only two values were checked, water's binding among O on Ru and CO's barrier to burning among O on Rh (with 0.44 of a layer, against the measured 0.5), and the mean absolute error was 0.18 eV (20% of the mean size) in rev-vdW-DF2, 0.33 (37%) in r²SCAN+rVV10, 0.18 (21%) in optB88-vdW and 0.27 (30%) in RPBE. These are too few for a pass.", "A lower arrangement may exist. A fragment that is no step's reactant has seldom had such a start.", "Of 161 random states and tops on covered faces, a search twice as long from another seed found one lower by over 0.1 eV for 29 (18%), by 1.12 eV at most, and only a higher one for 25. It found one for 1 of the 2 that had none.", "In 14 random cases with no spin in the narrower cells, VASP's r²SCAN+rVV10 gave the saddles' heights over their two ends within 0.008 eV of this program's on average (1.0% of their mean size), and 0.04 eV at worst."], "search": "The learned potential PET-MAD relaxed 56 starts, and then 48 changes to the lowest. The starts brought the free molecule down onto the layer or into a hole in it, or took its poses from the clean face, so a lower form may lie behind a barrier. Some were set aside, as it broke up (1 start); two spectators came within bonding distance (1 start). Another learned potential relaxed the lowest again. DFT relaxed 5 of the proposed structures.", "reaction": "Mo(CH2CHCHCH2)3(g) → Mo(CH2CHCHCH2)3*", "its_energy_eV": {"covered": {"rev-vdW-DF2": -1.46, "r²SCAN+rVV10": -1.78, "optB88-vdW": -1.4, "RPBE": 0.66, "range": "2.44 eV, 184% of their mean size (0.38 eV without RPBE)", "signs": "differ, but only by RPBE's"}, "clean": {"rev-vdW-DF2": -6.94, "r²SCAN+rVV10": -7.72, "optB88-vdW": -6.38, "RPBE": -3.65}}, "rise_from_the_clean_face_eV": {"rev-vdW-DF2": 5.49, "r²SCAN+rVV10": 5.94, "optB88-vdW": 4.98, "RPBE": 4.3, "range": "1.64 eV, 32% of their mean size (0.96 eV without RPBE)", "signs": "agree"}, "entrance": "PET-MAD pressed the molecule through the layer onto the slab and lifted it off in several ways, and DFT relaxed only the highest point of the lowest one or two, with the height of its centre held and springs that keep its bonds from stretching far, which can raise it. A point whose layer then moved by over 0.8 Å is passed over, so the easiest way in may be lower. It lay 3.7 Å from the slab, and at -0.53 eV against the free molecule in rev-vdW-DF2. So no clear barrier over the gas was seen, but the potential may hide one further in.", "in_rev-vdW-DF2": {"bonded": "C to 2 Mo (×2); C to 1 Mo; C to 3 Mo", "bonded_on_the_clean_face": "Mo to 4 Mo; C to 3 Mo (×5); H to 1 Mo (×6); C to 1 Mo (×5); C to 2 Mo", "bonds_to_the_slab_Å": {"C12–Mo(s)": [2.43, 2.61], "C15–Mo(s)": [2.43, 2.52], "C17–Mo(s)": [2.39], "C19–Mo(s)": [2.25, 2.47, 2.56]}, "own_bonds_Å": {"Mo1–C2": 2.33, "Mo1–C5": 2.29, "C2–C5": 1.42, "Mo1–C7": 2.26, "C5–C7": 1.42, "Mo1–C9": 2.25, "C7–C9": 1.43, "Mo1–C12": 2.48, "Mo1–C15": 2.32, "C12–C15": 1.46, "Mo1–C17": 2.34, "C15–C17": 1.49, "C17–C19": 1.49, "Mo1–C22": 2.31, "Mo1–C25": 2.18, "C22–C25": 1.42, "Mo1–C27": 2.2, "C25–C27": 1.44, "Mo1–C29": 2.34, "C27–C29": 1.42}, "bader_charge_e": -1.11, "bader_charges_e": {"Mo1": 1.32, "C2": -0.23, "C5": -0.1, "C7": -0.13, "C9": -0.2, "C12": -0.38, "C15": -0.33, "C17": -0.24, "C19": -0.4, "C22": -0.18, "C25": -0.15, "C27": -0.13, "C29": -0.18}, "work_function_eV": {"the_layer_alone": 3.08, "with_it": 3.49}, "wavenumbers_cm-1": "38 43 53 82 90 113 133 196 198 210 219 235 250 281 302 315 320 322 368 374 397 407 439 445 485 488 523 532 583 600 639 694 708 711 726 731 736 759 785 809 818 823 834 841 863 875 893 913 927 932 950 956 1026 1033 1035 1048 1115 1147 1151 1158 1172 1198 1203 1283 1291 1300 1310 1351 1355 1406 1431 1441 1447 1459 1460 2774 2816 2876 2952 2973 2985 2989 2994 3003 3011 3032 3054 3065 3076 3078 3081 3085 3101", "to_the_nearest_spectators_Å": ["H26–H(l) 2.16", "H31–H(l) 2.28", "H21–N(l) 2.32"], "structure_Å": "Mo1 0.00 0.00 4.13; C2 2.32 -0.19 4.26; H3 3.00 0.54 3.81; H4 2.56 -1.23 4.00; C5 1.80 0.10 5.55; H6 2.06 1.02 6.07; C7 0.82 -0.76 6.10; H8 0.35 -0.51 7.06; C9 0.39 -1.87 5.31; H10 1.14 -2.47 4.78; H11 -0.45 -2.47 5.68; C12 0.30 1.21 1.99; H13 -0.08 2.17 2.34; H14 1.39 1.05 2.08; C15 -0.56 0.03 1.89; H16 -1.64 0.18 2.00; C17 -0.04 -1.32 2.21; H18 -0.82 -2.07 2.41; C19 1.22 -1.90 1.66; H20 1.37 -2.93 2.06; H21 2.12 -1.32 1.98; C22 -0.23 2.15 4.95; H23 0.04 2.15 6.01; H24 0.17 3.00 4.39; C25 -1.46 1.57 4.54; H26 -2.00 1.89 3.64; C27 -1.86 0.37 5.24; H28 -1.78 0.29 6.33; C29 -2.21 -0.72 4.41; H30 -2.43 -1.69 4.86; H31 -2.74 -0.53 3.47; Mo(s) -0.81 1.29 -0.18; Mo(s) 1.87 1.35 -0.09; Mo(s) 0.08 -1.27 -0.17; Mo(s) 1.29 -3.76 -0.09; Mo(s) 2.79 -1.24 -0.13; H(l) -3.28 2.88 2.21; H(l) -3.77 -2.13 2.22; N(l) 4.14 -2.12 1.17"}, "notes": ["Mo(CH2CHCHCH2)3* is bound differently on the clean face (Mo to 4 Mo; C to 3 Mo (×5); H to 1 Mo (×6); C to 1 Mo (×5); C to 2 Mo), so the two faces' values are of unlike states."], "doubts": ["Some of these results are doubtful; see the notes after them."], "notes_on_the_results": {"doubts": ["In rev-vdW-DF2 1 of 5 starts of Mo(CH2CHCHCH2)3* didn't stay as they were. The lowest of those became MoH(CH2CHCHCH2)(CH2CHCCH2)(CH2CHCHCH)* + H*, 0.19 eV below the given state, which may be short-lived.", "In rev-vdW-DF2 1 of 7 starts of Mo(CH2CHCHCH2)3* on the clean face didn't stay as they were. The lowest of those became Mo(CH2CHCHCH2)2(CH2CHCHCH)* + H*, 3.44 eV above the given state, which may be short-lived."]}, "run_times": ["a search for a fragment's layers with the learned potential PET-MAD (158 atoms): 1,638 s on 16 vCPUs (AMD EPYC).", "anneals by molecular dynamics, and relaxations with a learned potential, and not DFT (132 atoms): 91 s on one shared H100.", "relaxations with a learned potential, and not DFT, 2 runs (132 to 163 atoms): 2 s each on one shared H100.", "rev-vdW-DF2 relaxation of a slab in our DFT code, 9 runs (132 to 163 atoms): 108 to 3,455 s each on 16 vCPUs (AMD EPYC, Intel Xeon).", "rev-vdW-DF2 single point on a slab in our DFT code, with a search for lower electronic states, 3 runs (132 atoms): 95 to 400 s each on 16 vCPUs (AMD EPYC).", "a search for a fragment's poses with the learned potential PET-MAD (131 atoms): 1,728 s on 16 vCPUs (Intel Xeon).", "a search for a fragment's poses among spectators with the learned potential PET-MAD (163 atoms): 1,557 s on 16 vCPUs (AMD EPYC).", "a search for spectators' places around a held fragment with the learned potential PET-MAD (163 atoms): 217 s on 16 vCPUs (Intel Xeon).", "a run of our DFT code that needed more memory, 4 runs (132 to 163 atoms): 283 to 511 s each on 16 vCPUs (AMD EPYC, Intel Xeon).", "rev-vdW-DF2 single point on a slab in our DFT code, with a search for lower electronic states, 4 runs (132 to 163 atoms): 360 to 460 s each on 32 vCPUs (AMD EPYC, Intel Xeon).", "r²SCAN+rVV10 single point on a slab in our DFT code, with a search for lower electronic states, 4 runs (132 to 163 atoms): 369 to 1,070 s each on 16 vCPUs (AMD EPYC, Intel Xeon).", "optB88-vdW single point on a slab in our DFT code, with a search for lower electronic states, 4 runs (132 to 163 atoms): 196 to 471 s each on 16 vCPUs (AMD EPYC, Intel Xeon).", "RPBE single point on a slab in our DFT code, with a search for lower electronic states, 4 runs (132 to 163 atoms): 124 to 183 s each on 16 vCPUs (AMD EPYC, Intel Xeon).", "rev-vdW-DF2 force constants of an adsorbate by finite differences in our DFT code, 6 runs (163 atoms): 1,343 to 6,532 s each on 16 vCPUs (AMD EPYC, Intel Xeon).", "rev-vdW-DF2 relaxation with a molecule's height held in our DFT code, with the learned potential PET-MAD choosing the steps, 2 runs (163 atoms): 408 to 592 s each on 16 vCPUs (AMD EPYC, Intel Xeon)."]}